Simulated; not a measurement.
{"formula": "K3(SeO4)F", "space_group": "I4/mcm", "property": "Seebeck coefficient against doping and temperature", "of": {"carriers": "electrons"}, "method": {"name": "Boltzmann equation at a constant relaxation time, on r²SCAN's bands with spin–orbit coupling", "program": "The DFT code and BoltzTraP2 26.3.1", "known_error": "In our only tests with gaps over 1 eV in r²SCAN, on three oxides and TiCoSb, whose gaps reach 2.2 eV, it fell short of all 14 measured coefficients, typically by a third."}, "notes": ["BoltzTraP2 interpolated the bands from 102 k-points that symmetry leaves distinct, and misses further points near the edges by about 2 meV.", "Each mass is that of one parabolic band with as many electrons and the same conductivity or Seebeck coefficient.", "The values without an axis are for grains of all orientations side by side.", "While one sign of carrier conducts, the coefficient depends on how the relaxation time changes with energy, and not on its length. The second set of values has scattering in proportion to the density of states, which in doped crystals missed measurements by more, nearly always falling short, and sometimes had the wrong sign.", "The highest power factor is sought among the dopings of 10¹⁷ to 10²¹ per cm³ that give the coefficient the carriers' own sign, and leave the Fermi level within 0.5 eV of the gap.", "Doping only moves the Fermi level in the static crystal's bands, which is crude at 10²¹ per cm³. Phonon drag and polarons are left out, and whether the crystal can be so doped or so heated isn't calculated.", "The remaining notes are on the crystal's structure and ground state.", "The gap in r²SCAN is typically 20 to 30% too narrow, by our tests."], "values": {"net_doping_per_cm3": [1e+18, 1e+19, 1e+20, 1e+21], "seebeck_coefficient_microvolt_per_K": {"300 K": [-438, -245, -88, -21], "600 K": [-530, -333, -152, -41], "900 K": [-584, -387, -198, -59]}, "seebeck_coefficient_with_scattering_by_density_of_states_microvolt_per_K": {"300 K": [-387, -198, -56, -2], "600 K": [-477, -282, -107, -5], "900 K": [-528, -331, -145, -10]}, "seebeck_coefficient_by_axis_microvolt_per_K": {"a": {"300 K": [-438, -245, -88, -21], "600 K": [-530, -333, -152, -41], "900 K": [-584, -387, -198, -59]}, "c": {"300 K": [-439, -245, -88, -21], "600 K": [-530, -334, -152, -40], "900 K": [-584, -387, -198, -58]}}, "conductivity_over_relaxation_time_1e18_per_ohm_m_s": {"300 K": [0.042, 0.42, 3.9, 28], "600 K": [0.039, 0.39, 3.8, 27], "900 K": [0.037, 0.37, 3.6, 26]}, "conductivity_over_relaxation_time_by_axis_1e18_per_ohm_m_s": {"a": {"300 K": [0.04, 0.4, 3.8, 27], "600 K": [0.038, 0.38, 3.6, 26], "900 K": [0.036, 0.36, 3.4, 25]}, "c": {"300 K": [0.045, 0.44, 4.2, 30], "600 K": [0.042, 0.42, 4.0, 29], "900 K": [0.04, 0.39, 3.8, 28]}}, "fermi_level_above_the_conduction_band_bottom_eV": {"300 K": [-0.07, 0.0, 0.11, 0.46], "600 K": [-0.19, -0.07, 0.09, 0.45], "900 K": [-0.34, -0.15, 0.05, 0.43]}, "conductivity_mass_in_electron_masses": {"300 K": [0.67, 0.68, 0.72, 1.0], "600 K": [0.71, 0.72, 0.75, 1.0], "900 K": [0.76, 0.76, 0.79, 1.1]}, "seebeck_mass_in_electron_masses": {"300 K": [0.65, 0.65, 0.67, 0.69], "600 K": [0.66, 0.66, 0.67, 0.68], "900 K": [0.67, 0.67, 0.68, 0.66]}, "highest_power_factor_over_relaxation_time_1e10_W_per_m_K2_s": {"300 K": 3.3, "600 K": 8.8, "900 K": 15}, "doping_at_that_power_factor_per_cm3": {"300 K": 4e+19, "600 K": 1e+20, "900 K": 2e+20}, "seebeck_coefficient_at_that_power_factor_microvolt_per_K": {"300 K": -137, "600 K": -140, "900 K": -146}, "gap_of_these_bands_eV": 4.96}, "structure": {"cell": {"a": 7.282, "c": 11.429}, "sites": [["K", "4a", 0, 0, 0.25], ["K", "8h", 0.1875, 0.6875, 0], ["Se", "4b", 0, 0.5, 0.25], ["O", "16l", 0.1286, 0.6286, 0.3356], ["F", "4c", 0, 0, 0]], "relaxed_in": "r²SCAN", "starting_structure": "a calculated one from the Materials Project"}, "ground_state": {"method": "r²SCAN", "program": "dft", "energy_above_hull_meV_per_atom": 0, "magnetic_order": "none"}, "notes_on_the_results": {"notes": ["The bands have a gap of 4.96 eV, against a gap of 4.95 eV without spin–orbit coupling.", "Within 0.3 eV of their bottom, the conduction bands have minima at Γ (one valley)."]}, "run_times": {"this_property": ["r²SCAN+SOC single point with band energies, 3 runs (18 atoms, 32 k-points): from 12 s (bands at 12 k-points) to 58 s (bands at 112 k-points) on 16 vCPUs, summing to 84 s.", "BoltzTraP2, band interpolation and Boltzmann transport (18 atoms, 15 bands, 102 irreducible k-points): 5 s on 4 vCPUs (Intel Xeon).", "BoltzTraP2, band interpolation and search for valleys (18 atoms, 15 bands, 102 irreducible k-points): 3 s on 4 vCPUs (Intel Xeon).", "Together these used 23 vCPU-minutes."]}}